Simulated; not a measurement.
{"formula": "K4HgBi2", "space_group": "R-3m", "property": "effective masses", "method": {"name": "r²SCAN+rVV10 without spin–orbit coupling or phonons, as the bare bands' conductivity masses, averaged over each edge's carriers at 300 K", "program": "The DFT code and BoltzTraP2 26.3.1"}, "notes": ["A carrier's mass is the harmonic mean over directions.", "The distance to the next band is the least at one k-point, among the states within 0.1 eV of the edge.", "Spin–orbit coupling on its heavy atoms can change the masses markedly.", "Coordinates of k are in the reciprocal axes of the conventional cell.", "The remaining notes are on the crystal's structure and ground state.", "The ground state's two gaps alone don't show whether spin–orbit coupling has inverted the bands.", "Without spin–orbit coupling, the gap in r²SCAN+rVV10 of a compound of Pb, Bi or Po can be far wider than the real one, as it is in PbTe and Bi₂Te₃.", "With spin–orbit coupling a gap in r²SCAN+rVV10 is usually too narrow, unless the bands are inverted, so it needn't be nearer the real one than the gap without."], "caution": "Some of these results are doubtful; see the notes after them.", "values": {"electron_mass_mₑ": 0.22, "electron_masses_by_direction_mₑ": {"in the ab plane": 0.27, "along c": 0.17}, "electron_density_of_states_mass_mₑ": 0.22, "effective_density_of_conduction_states_at_300_K_per_cm3": 2.6e+18, "conduction_bottom_at": "Γ", "distance_to_the_next_conduction_band_eV": 1.66, "hole_mass_mₑ": 2.6, "hole_masses_by_direction_mₑ": {"in the ab plane": 2.2, "along c": 4.2}, "hole_density_of_states_mass_mₑ": 9.0, "effective_density_of_valence_states_at_300_K_per_cm3": 6.7e+20, "valence_top_at": "zone-boundary point k = (0, 0.5, 1)", "distance_to_the_next_valence_band_eV": 0.0}, "structure": {"cell": {"a": 6.038, "c": 30.16}, "sites": [["K", "6c", 0, 0, 0.2081], ["K", "6c", 0, 0, 0.3833], ["Hg", "3a", 0, 0, 0], ["Bi", "6c", 0, 0, 0.0907]], "relaxed_in": "r²SCAN+rVV10", "starting_structure": "a calculated one from the Open Quantum Materials Database"}, "ground_state": {"method": "r²SCAN+rVV10", "program": "dft", "energy_above_hull_meV_per_atom": 14, "magnetic_order": "none"}, "notes_on_the_results": {"notes": ["Spin–orbit coupling may invert these bands, which would make these masses false.", "With spin–orbit coupling the valence top is at Γ, so the holes' masses may differ from these.", "The remaining notes are on the crystal's structure and ground state.", "The crystal lies 14 meV per atom above another structure of this formula, one built by analogy with a form of K₄ZnBi₂, in space group C222_1."], "on_the_method": {"known_error": "Spin–orbit coupling takes much of this crystal's gap, so these masses can be far off, which our tests don't cover."}}, "run_times": {"this_property": ["r²SCAN+rVV10 single point with band energies, 2 runs (7 atoms, 75 k-points): 19 s (bands at 55 k-points) and 26 s (bands at 28 k-points) on 4 vCPUs (Intel Xeon).", "r²SCAN+rVV10 single point with band energies, 4 runs (7 atoms, 75 k-points): from 14 s (bands at 252 k-points) to 33 s (bands at 320 k-points) on 16 vCPUs (Intel Xeon), summing to 99 s.", "BoltzTraP2, band interpolation and Boltzmann transport (7 atoms, 3 bands, 474 irreducible k-points): 12 s on 4 vCPUs (AMD EPYC).", "Together these used 30 vCPU-minutes."]}}